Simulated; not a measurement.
{"formula": "Ca6MgAg2", "space_group": "Immm", "property": "Bader charges", "method": {"name": "r²SCAN, with Bader's analysis of the density", "program": "our DFT code", "known_error": "In our tests on over 100 crystals, our DFT code's and VASP's mean charges of an element differed by 0.01 e in the median, and by about 0.3 e at most, in perchlorates, where our DFT code's match a calculation with all the electrons."}, "notes": ["Sites are numbered by element in the order of the structure's list, and are given only where an element's atoms differ by 0.05 e or more.", "A Bader charge is not an oxidation state: in a salt it's usually smaller, and in an alloy it also counts how the atoms share the space.", "Our own script averages the atoms' charges, and gives any maximum of the density on a bond between two like atoms of a non-metal or metalloid to those atoms.", "Electrons between the atoms, as in an electride, count as an atom's unless the density has a maximum there."], "values": {"mean_charges_e": {"Ca": 1.14, "Mg": -2.15, "Ag": -2.33}, "charges_of_unlike_sites_e": {"Ca1": 1.05, "Ca2": 1.15, "Ca3": 1.21, "Mg1": -1.03, "Mg2": -3.28, "Ag1": -2.44, "Ag2": -2.22}, "mean_basin_volumes_Å3": {"Ca": 20.9, "Mg": 66.1, "Ag": 52.3}}, "structure": {"cell": {"a": 10.03, "b": 10.264, "c": 11.516}, "sites": [["Ca", "8l", 0, 0.1945, 0.2447], ["Ca", "8m", 0.311, 0, 0.3358], ["Ca", "8n", 0.2915, 0.1834, 0], ["Mg", "2a", 0, 0, 0], ["Mg", "2c", 0.5, 0.5, 0], ["Ag", "4g", 0, 0.314, 0], ["Ag", "4j", 0.5, 0, 0.1261]], "relaxed_in": "r²SCAN", "starting_structure": "a calculated one from the Alexandria database"}, "ground_state": {"method": "r²SCAN", "program": "our DFT code", "energy_above_hull_meV_per_atom": 10, "magnetic_order": "none"}, "run_times": {"this_property": ["Our DFT code, r²SCAN single point with Bader charges (18 atoms, 192 k-points): 29 s on 16 vCPUs (AMD EPYC)."]}}